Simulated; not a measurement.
{"formula": "Rb4B9S9", "space_group": "P-1", "property": "infrared spectrum", "method": {"name": "r²SCAN, from the harmonic vibrations at Γ and the Born charges", "program": "dft", "known_error": "In our tests of r²SCAN on 200 measured infrared and Raman lines of 41 crystals, half of the frequencies were within 1.6% and nine in ten within 7%, soft ones worst, but no intensity was compared with a measurement."}, "notes": ["By symmetry, the optical modes are 66Ag, seen in Raman spectra alone; and 63Au, seen in infrared spectra alone.", "Only a few kinds of bond are examined in naming a mode's motion, so it may also stretch others.", "The lines are at their harmonic, transverse frequencies. Stability away from Γ wasn't calculated. Intensities are areas, averaged over directions and for a mole of the formula as it's written. A relative one has the largest as 100, and is null where symmetry forbids the line. Only the main shares of the kinetic energy are given.", "The remaining notes are on the crystal's structure and ground state.", "The gap in r²SCAN is typically 20 to 30% too narrow, by our tests."], "caution": "Some of these results are doubtful; see the notes after them.", "structure": {"cell": {"a": 10.089, "b": 10.194, "c": 10.687, "alpha": 91.57, "beta": 104.69, "gamma": 109.38}, "sites": [["Rb", "2i", 0.1144, 0.376, 0.1305], ["Rb", "2i", 0.1446, 0.007, 0.3728], ["Rb", "2i", 0.253, 0.6226, 0.4716], ["Rb", "2i", 0.3188, 0.3808, 0.7529], ["B", "2i", 0.135, 0.8179, 0.6862], ["B", "2i", 0.1675, 0.763, 0.1444], ["B", "2i", 0.3315, 0.9667, 0.0179], ["B", "2i", 0.368, 0.8558, 0.9122], ["B", "2i", 0.373, 0.0245, 0.8721], ["B", "2i", 0.4253, 0.2609, 0.2532], ["B", "2i", 0.438, 0.8636, 0.0839], ["B", "2i", 0.4503, 0.1416, 0.0211], ["B", "2i", 0.4902, 0.041, 0.1489], ["S", "2i", 0.0171, 0.2604, 0.4508], ["S", "2i", 0.0231, 0.6593, 0.2033], ["S", "2i", 0.1514, 0.9105, 0.0534], ["S", "2i", 0.2152, 0.7121, 0.7982], ["S", "2i", 0.2209, 0.0121, 0.7246], ["S", "2i", 0.3394, 0.7246, 0.1707], ["S", "2i", 0.4038, 0.3754, 0.3661], ["S", "2i", 0.4057, 0.2915, 0.0794], ["S", "2i", 0.4738, 0.1076, 0.3053]], "relaxed_in": "r²SCAN", "starting_structure": "a measured one from the Crystallography Open Database"}, "values": {"infrared_active_lines": 63, "strongest_line_cm-1": 934, "its_intensity_km_per_mol": 743, "total_intensity_km_per_mol": 4613, "highest_polar_longitudinal_frequency_cm-1": 1018, "lines": [{"frequency_cm-1": 32, "symmetry": "Ag", "relative_intensity": null, "raman_active": true, "kinetic_energy": "Rb 98%"}, {"frequency_cm-1": 33, "symmetry": "Ag", "relative_intensity": null, "raman_active": true, "kinetic_energy": "Rb 83%"}, {"frequency_cm-1": 35, "symmetry": "Au", "relative_intensity": 3, "raman_active": false, "kinetic_energy": "Rb 90%"}, {"frequency_cm-1": 37, "symmetry": "Au", "relative_intensity": 0, "raman_active": false, "kinetic_energy": "Rb 92%"}, {"frequency_cm-1": 39, "symmetry": "Ag", "relative_intensity": null, "raman_active": true, "kinetic_energy": "Rb 67%, S 30%"}, {"frequency_cm-1": 40, "symmetry": "Ag", "relative_intensity": null, "raman_active": true, "kinetic_energy": "Rb 80%, S 18%"}, {"frequency_cm-1": 44, "symmetry": "Au", "relative_intensity": 3, "raman_active": false, "kinetic_energy": "Rb 79%, S 15%"}, {"frequency_cm-1": 49, "symmetry": "Au", "relative_intensity": 1, "raman_active": false, "kinetic_energy": "Rb 90%"}, {"frequency_cm-1": 51, "symmetry": "Ag", "relative_intensity": null, "raman_active": true, "kinetic_energy": "Rb 80%, S 18%"}, {"frequency_cm-1": 52, "symmetry": "Ag", "relative_intensity": null, "raman_active": true, "kinetic_energy": "Rb 91%"}, {"frequency_cm-1": 54, "symmetry": "Ag", "relative_intensity": null, "raman_active": true, "kinetic_energy": "Rb 73%, S 25%"}, {"frequency_cm-1": 54, "symmetry": "Au", "relative_intensity": 2, "raman_active": false, "kinetic_energy": "Rb 86%"}, {"frequency_cm-1": 54, "symmetry": "Au", "relative_intensity": 2, "raman_active": false, "kinetic_energy": "Rb 82%, S 16%"}, {"frequency_cm-1": 55, "symmetry": "Ag", "relative_intensity": null, "raman_active": true, "kinetic_energy": "Rb 95%"}, {"frequency_cm-1": 58, "symmetry": "Au", "relative_intensity": 4, "raman_active": false, "kinetic_energy": "Rb 73%, S 21%"}, {"frequency_cm-1": 59, "symmetry": "Ag", "relative_intensity": null, "raman_active": true, "kinetic_energy": "Rb 65%, S 31%"}, {"frequency_cm-1": 63, "symmetry": "Ag", "relative_intensity": null, "raman_active": true, "kinetic_energy": "Rb 91%"}, {"frequency_cm-1": 67, "symmetry": "Au", "relative_intensity": 3, "raman_active": false, "kinetic_energy": "Rb 90%"}, {"frequency_cm-1": 70, "symmetry": "Au", "relative_intensity": 3, "raman_active": false, "kinetic_energy": "Rb 74%, S 21%"}, {"frequency_cm-1": 71, "symmetry": "Ag", "relative_intensity": null, "raman_active": true, "kinetic_energy": "Rb 58%, S 37%"}, {"frequency_cm-1": 73, "symmetry": "Au", "relative_intensity": 6, "raman_active": false, "kinetic_energy": "Rb 56%, S 36%"}, {"frequency_cm-1": 78, "symmetry": "Ag", "relative_intensity": null, "raman_active": true, "kinetic_energy": "Rb 75%, S 22%"}, {"frequency_cm-1": 79, "symmetry": "Ag", "relative_intensity": null, "raman_active": true, "kinetic_energy": "Rb 58%, S 37%"}, {"frequency_cm-1": 79, "symmetry": "Au", "relative_intensity": 2, "raman_active": false, "kinetic_energy": "S 47%, Rb 44%"}, {"frequency_cm-1": 86, "symmetry": "Ag", "relative_intensity": null, "raman_active": true, "kinetic_energy": "Rb 52%, S 44%"}, {"frequency_cm-1": 88, "symmetry": "Au", "relative_intensity": 4, "raman_active": false, "kinetic_energy": "Rb 60%, S 34%"}, {"frequency_cm-1": 90, "symmetry": "Ag", "relative_intensity": null, "raman_active": true, "kinetic_energy": "S 47%, Rb 47%"}, {"frequency_cm-1": 90, "symmetry": "Au", "relative_intensity": 5, "raman_active": false, "kinetic_energy": "Rb 49%, S 43%"}, {"frequency_cm-1": 97, "symmetry": "Au", "relative_intensity": 7, "raman_active": false, "kinetic_energy": "S 69%, Rb 26%", "motion": "bends B₁₈S₁₈ groups"}, {"frequency_cm-1": 99, "symmetry": "Ag", "relative_intensity": null, "raman_active": true, "kinetic_energy": "S 77%, Rb 17%", "motion": "bends B₁₈S₁₈ groups"}, {"frequency_cm-1": 101, "symmetry": "Ag", "relative_intensity": null, "raman_active": true, "kinetic_energy": "S 67%, Rb 27%"}, {"frequency_cm-1": 112, "symmetry": "Au", "relative_intensity": 3, "raman_active": false, "kinetic_energy": "S 71%, Rb 22%", "motion": "bends B₁₈S₁₈ groups"}, {"frequency_cm-1": 114, "symmetry": "Au", "relative_intensity": 6, "raman_active": false, "kinetic_energy": "S 76%, Rb 16%", "motion": "bends B₁₈S₁₈ groups"}, {"frequency_cm-1": 121, "symmetry": "Ag", "relative_intensity": null, "raman_active": true, "kinetic_energy": "S 93%", "motion": "bends B₁₈S₁₈ groups"}, {"frequency_cm-1": 124, "symmetry": "Au", "relative_intensity": 0, "raman_active": false, "kinetic_energy": "S 90%", "motion": "bends B₁₈S₁₈ groups"}, {"frequency_cm-1": 125, "symmetry": "Ag", "relative_intensity": null, "raman_active": true, "kinetic_energy": "S 78%, Rb 16%", "motion": "bends B₁₈S₁₈ groups"}, {"frequency_cm-1": 133, "symmetry": "Ag", "relative_intensity": null, "raman_active": true, "kinetic_energy": "S 92%", "motion": "bends B₁₈S₁₈ groups"}, {"frequency_cm-1": 134, "symmetry": "Au", "relative_intensity": 7, "raman_active": false, "kinetic_energy": "S 73%, Rb 18%", "motion": "bends B₁₈S₁₈ groups"}, {"frequency_cm-1": 135, "symmetry": "Ag", "relative_intensity": null, "raman_active": true, "kinetic_energy": "S 85%", "motion": "bends B₁₈S₁₈ groups"}, {"frequency_cm-1": 139, "symmetry": "Au", "relative_intensity": 0, "raman_active": false, "kinetic_energy": "S 97%", "motion": "bends B₁₈S₁₈ groups"}, {"frequency_cm-1": 144, "symmetry": "Au", "relative_intensity": 0, "raman_active": false, "kinetic_energy": "S 95%", "motion": "bends B₁₈S₁₈ groups"}, {"frequency_cm-1": 149, "symmetry": "Ag", "relative_intensity": null, "raman_active": true, "kinetic_energy": "S 98%", "motion": "bends B₁₈S₁₈ groups"}, {"frequency_cm-1": 149, "symmetry": "Au", "relative_intensity": 0, "raman_active": false, "kinetic_energy": "S 96%", "motion": "bends B₁₈S₁₈ groups"}, {"frequency_cm-1": 166, "symmetry": "Au", "relative_intensity": 0, "raman_active": false, "kinetic_energy": "S 94%", "motion": "bends B₁₈S₁₈ groups"}, {"frequency_cm-1": 174, "symmetry": "Au", "relative_intensity": 0, "raman_active": false, "kinetic_energy": "S 92%", "motion": "bends B₁₈S₁₈ groups"}, {"frequency_cm-1": 182, "symmetry": "Ag", "relative_intensity": null, "raman_active": true, "kinetic_energy": "S 94%", "motion": "bends B₁₈S₁₈ groups"}, {"frequency_cm-1": 192, "symmetry": "Ag", "relative_intensity": null, "raman_active": true, "kinetic_energy": "S 94%", "motion": "bends B₁₈S₁₈ groups"}, {"frequency_cm-1": 197, "symmetry": "Au", "relative_intensity": 0, "raman_active": false, "kinetic_energy": "S 95%", "motion": "bends B₁₈S₁₈ groups"}, {"frequency_cm-1": 201, "symmetry": "Ag", "relative_intensity": null, "raman_active": true, "kinetic_energy": "S 86%", "motion": "bends B₁₈S₁₈ groups"}, {"frequency_cm-1": 206, "symmetry": "Ag", "relative_intensity": null, "raman_active": true, "kinetic_energy": "S 90%", "motion": "bends B₁₈S₁₈ groups"}, {"frequency_cm-1": 207, "symmetry": "Ag", "relative_intensity": null, "raman_active": true, "kinetic_energy": "S 88%", "motion": "bends B₁₈S₁₈ groups"}, {"frequency_cm-1": 211, "symmetry": "Ag", "relative_intensity": null, "raman_active": true, "kinetic_energy": "S 87%", "motion": "bends B₁₈S₁₈ groups"}, {"frequency_cm-1": 212, "symmetry": "Au", "relative_intensity": 2, "raman_active": false, "kinetic_energy": "S 89%", "motion": "bends B₁₈S₁₈ groups"}, {"frequency_cm-1": 213, "symmetry": "Ag", "relative_intensity": null, "raman_active": true, "kinetic_energy": "S 91%", "motion": "bends B₁₈S₁₈ groups"}, {"frequency_cm-1": 215, "symmetry": "Au", "relative_intensity": 0, "raman_active": false, "kinetic_energy": "S 92%", "motion": "bends B₁₈S₁₈ groups"}, {"frequency_cm-1": 217, "symmetry": "Au", "relative_intensity": 0, "raman_active": false, "kinetic_energy": "S 93%", "motion": "bends B₁₈S₁₈ groups"}, {"frequency_cm-1": 218, "symmetry": "Ag", "relative_intensity": null, "raman_active": true, "kinetic_energy": "S 93%", "motion": "bends B₁₈S₁₈ groups"}, {"frequency_cm-1": 264, "symmetry": "Au", "relative_intensity": 0, "raman_active": false, "kinetic_energy": "S 78%, B 22%", "motion": "bends B₁₈S₁₈ groups"}, {"frequency_cm-1": 308, "symmetry": "Au", "relative_intensity": 4, "raman_active": false, "kinetic_energy": "S 76%, B 24%", "motion": "bends B₁₈S₁₈ groups"}, {"frequency_cm-1": 309, "symmetry": "Au", "relative_intensity": 4, "raman_active": false, "kinetic_energy": "S 76%, B 24%", "motion": "bends B₁₈S₁₈ groups"}, {"frequency_cm-1": 337, "symmetry": "Ag", "relative_intensity": null, "raman_active": true, "kinetic_energy": "S 87%", "motion": "stretches B–B antisymmetrically"}, {"frequency_cm-1": 338, "symmetry": "Ag", "relative_intensity": null, "raman_active": true, "kinetic_energy": "S 87%", "motion": "stretches B–B antisymmetrically"}, {"frequency_cm-1": 344, "symmetry": "Ag", "relative_intensity": null, "raman_active": true, "kinetic_energy": "S 89%", "motion": "stretches B–B"}, {"frequency_cm-1": 359, "symmetry": "Ag", "relative_intensity": null, "raman_active": true, "kinetic_energy": "S 90%", "motion": "stretches B–B antisymmetrically"}, {"frequency_cm-1": 359, "symmetry": "Ag", "relative_intensity": null, "raman_active": true, "kinetic_energy": "S 90%", "motion": "stretches B–B antisymmetrically"}, {"frequency_cm-1": 361, "symmetry": "Au", "relative_intensity": 0, "raman_active": false, "kinetic_energy": "S 94%", "motion": "stretches B–B"}, {"frequency_cm-1": 362, "symmetry": "Au", "relative_intensity": 0, "raman_active": false, "kinetic_energy": "S 93%", "motion": "stretches B–B"}, {"frequency_cm-1": 376, "symmetry": "Ag", "relative_intensity": null, "raman_active": true, "kinetic_energy": "S 95%", "motion": "stretches B–B symmetrically"}, {"frequency_cm-1": 380, "symmetry": "Au", "relative_intensity": 0, "raman_active": false, "kinetic_energy": "S 94%", "motion": "stretches B–B"}, {"frequency_cm-1": 425, "symmetry": "Au", "relative_intensity": 1, "raman_active": false, "kinetic_energy": "S 95%", "motion": "stretches B–S"}, {"frequency_cm-1": 426, "symmetry": "Au", "relative_intensity": 0, "raman_active": false, "kinetic_energy": "S 96%", "motion": "stretches B–S"}, {"frequency_cm-1": 430, "symmetry": "Ag", "relative_intensity": null, "raman_active": true, "kinetic_energy": "B 68%, S 32%", "motion": "bends B₁₈S₁₈ groups"}, {"frequency_cm-1": 430, "symmetry": "Au", "relative_intensity": 0, "raman_active": false, "kinetic_energy": "B 66%, S 34%", "motion": "bends B₁₈S₁₈ groups"}, {"frequency_cm-1": 431, "symmetry": "Ag", "relative_intensity": null, "raman_active": true, "kinetic_energy": "S 88%", "motion": "stretches B–S"}, {"frequency_cm-1": 432, "symmetry": "Au", "relative_intensity": 0, "raman_active": false, "kinetic_energy": "S 72%, B 28%", "motion": "stretches B–S"}, {"frequency_cm-1": 432, "symmetry": "Ag", "relative_intensity": null, "raman_active": true, "kinetic_energy": "S 86%", "motion": "stretches B–S"}, {"frequency_cm-1": 433, "symmetry": "Ag", "relative_intensity": null, "raman_active": true, "kinetic_energy": "S 88%", "motion": "stretches B–S"}, {"frequency_cm-1": 436, "symmetry": "Au", "relative_intensity": 0, "raman_active": false, "kinetic_energy": "B 88%", "motion": "bends B₁₈S₁₈ groups"}, {"frequency_cm-1": 437, "symmetry": "Ag", "relative_intensity": null, "raman_active": true, "kinetic_energy": "B 89%", "motion": "bends B₁₈S₁₈ groups"}, {"frequency_cm-1": 438, "symmetry": "Ag", "relative_intensity": null, "raman_active": true, "kinetic_energy": "B 87%", "motion": "bends B₁₈S₁₈ groups"}, {"frequency_cm-1": 444, "symmetry": "Ag", "relative_intensity": null, "raman_active": true, "kinetic_energy": "B 91%", "motion": "bends B₁₈S₁₈ groups"}, {"frequency_cm-1": 444, "symmetry": "Au", "relative_intensity": 0, "raman_active": false, "kinetic_energy": "B 91%", "motion": "bends B₁₈S₁₈ groups"}, {"frequency_cm-1": 449, "symmetry": "Ag", "relative_intensity": null, "raman_active": true, "kinetic_energy": "B 93%", "motion": "bends B₁₈S₁₈ groups"}, {"frequency_cm-1": 451, "symmetry": "Ag", "relative_intensity": null, "raman_active": true, "kinetic_energy": "B 93%", "motion": "bends B₁₈S₁₈ groups"}, {"frequency_cm-1": 525, "symmetry": "Au", "relative_intensity": 0, "raman_active": false, "kinetic_energy": "B 55%, S 45%", "motion": "stretches B–B"}, {"frequency_cm-1": 538, "symmetry": "Au", "relative_intensity": 8, "raman_active": false, "kinetic_energy": "B 59%, S 41%", "motion": "stretches B–B"}, {"frequency_cm-1": 543, "symmetry": "Au", "relative_intensity": 9, "raman_active": false, "kinetic_energy": "B 60%, S 40%", "motion": "stretches B–B"}, {"frequency_cm-1": 593, "symmetry": "Au", "relative_intensity": 0, "raman_active": false, "kinetic_energy": "B 99%", "motion": "stretches B–B antisymmetrically"}, {"frequency_cm-1": 602, "symmetry": "Au", "relative_intensity": 0, "raman_active": false, "kinetic_energy": "B 99%", "motion": "stretches B–B antisymmetrically"}, {"frequency_cm-1": 605, "symmetry": "Au", "relative_intensity": 0, "raman_active": false, "kinetic_energy": "B 99%", "motion": "stretches B–B antisymmetrically"}, {"frequency_cm-1": 621, "symmetry": "Au", "relative_intensity": 2, "raman_active": false, "kinetic_energy": "B 98%", "motion": "stretches B–B antisymmetrically"}, {"frequency_cm-1": 621, "symmetry": "Au", "relative_intensity": 2, "raman_active": false, "kinetic_energy": "B 98%", "motion": "stretches B–B antisymmetrically"}, {"frequency_cm-1": 686, "symmetry": "Ag", "relative_intensity": null, "raman_active": true, "kinetic_energy": "B 90%", "motion": "stretches B–B antisymmetrically"}, {"frequency_cm-1": 687, "symmetry": "Ag", "relative_intensity": null, "raman_active": true, "kinetic_energy": "B 90%", "motion": "stretches B–B antisymmetrically"}, {"frequency_cm-1": 704, "symmetry": "Ag", "relative_intensity": null, "raman_active": true, "kinetic_energy": "B 91%", "motion": "stretches B–B antisymmetrically"}, {"frequency_cm-1": 735, "symmetry": "Ag", "relative_intensity": null, "raman_active": true, "kinetic_energy": "B 100%", "motion": "stretches B–B antisymmetrically"}, {"frequency_cm-1": 756, "symmetry": "Ag", "relative_intensity": null, "raman_active": true, "kinetic_energy": "B 93%", "motion": "stretches B–B antisymmetrically"}, {"frequency_cm-1": 761, "symmetry": "Ag", "relative_intensity": null, "raman_active": true, "kinetic_energy": "B 97%", "motion": "stretches B–B antisymmetrically"}, {"frequency_cm-1": 763, "symmetry": "Ag", "relative_intensity": null, "raman_active": true, "kinetic_energy": "B 92%", "motion": "stretches B–B antisymmetrically"}, {"frequency_cm-1": 765, "symmetry": "Ag", "relative_intensity": null, "raman_active": true, "kinetic_energy": "B 96%", "motion": "stretches B–B antisymmetrically"}, {"frequency_cm-1": 770, "symmetry": "Ag", "relative_intensity": null, "raman_active": true, "kinetic_energy": "B 97%", "motion": "stretches B–B antisymmetrically"}, {"frequency_cm-1": 771, "symmetry": "Au", "relative_intensity": 12, "raman_active": false, "kinetic_energy": "B 84%, S 16%", "motion": "stretches B–S antisymmetrically"}, {"frequency_cm-1": 778, "symmetry": "Au", "relative_intensity": 16, "raman_active": false, "kinetic_energy": "B 84%, S 16%", "motion": "stretches B–S antisymmetrically"}, {"frequency_cm-1": 790, "symmetry": "Ag", "relative_intensity": null, "raman_active": true, "kinetic_energy": "B 87%", "motion": "stretches B–S"}, {"frequency_cm-1": 793, "symmetry": "Ag", "relative_intensity": null, "raman_active": true, "kinetic_energy": "B 87%", "motion": "stretches B–S"}, {"frequency_cm-1": 795, "symmetry": "Au", "relative_intensity": 54, "raman_active": false, "kinetic_energy": "B 85%", "motion": "stretches B–S"}, {"frequency_cm-1": 800, "symmetry": "Au", "relative_intensity": 4, "raman_active": false, "kinetic_energy": "B 98%", "motion": "stretches B–B antisymmetrically"}, {"frequency_cm-1": 802, "symmetry": "Ag", "relative_intensity": null, "raman_active": true, "kinetic_energy": "B 86%", "motion": "stretches B–S"}, {"frequency_cm-1": 807, "symmetry": "Au", "relative_intensity": 3, "raman_active": false, "kinetic_energy": "B 99%", "motion": "stretches B–B antisymmetrically"}, {"frequency_cm-1": 822, "symmetry": "Au", "relative_intensity": 5, "raman_active": false, "kinetic_energy": "B 98%", "motion": "stretches B–B antisymmetrically"}, {"frequency_cm-1": 839, "symmetry": "Au", "relative_intensity": 0, "raman_active": false, "kinetic_energy": "B 100%", "motion": "stretches B–B antisymmetrically"}, {"frequency_cm-1": 904, "symmetry": "Au", "relative_intensity": 57, "raman_active": false, "kinetic_energy": "B 86%", "motion": "stretches B–S"}, {"frequency_cm-1": 918, "symmetry": "Ag", "relative_intensity": null, "raman_active": true, "kinetic_energy": "B 86%", "motion": "stretches B–S"}, {"frequency_cm-1": 931, "symmetry": "Ag", "relative_intensity": null, "raman_active": true, "kinetic_energy": "B 86%", "motion": "stretches B–S"}, {"frequency_cm-1": 932, "symmetry": "Au", "relative_intensity": 87, "raman_active": false, "kinetic_energy": "B 90%", "motion": "stretches B–S"}, {"frequency_cm-1": 934, "symmetry": "Au", "relative_intensity": 100, "raman_active": false, "kinetic_energy": "B 89%", "motion": "stretches B–S"}, {"frequency_cm-1": 942, "symmetry": "Au", "relative_intensity": 81, "raman_active": false, "kinetic_energy": "B 89%", "motion": "stretches B–S"}, {"frequency_cm-1": 944, "symmetry": "Au", "relative_intensity": 62, "raman_active": false, "kinetic_energy": "B 90%", "motion": "stretches B–S"}, {"frequency_cm-1": 949, "symmetry": "Ag", "relative_intensity": null, "raman_active": true, "kinetic_energy": "B 86%", "motion": "stretches B–S"}, {"frequency_cm-1": 960, "symmetry": "Au", "relative_intensity": 11, "raman_active": false, "kinetic_energy": "B 93%", "motion": "stretches B–S symmetrically"}, {"frequency_cm-1": 965, "symmetry": "Ag", "relative_intensity": null, "raman_active": true, "kinetic_energy": "B 97%", "motion": "stretches B–S"}, {"frequency_cm-1": 968, "symmetry": "Ag", "relative_intensity": null, "raman_active": true, "kinetic_energy": "B 95%", "motion": "stretches B–S"}, {"frequency_cm-1": 984, "symmetry": "Ag", "relative_intensity": null, "raman_active": true, "kinetic_energy": "B 96%", "motion": "stretches B–S"}, {"frequency_cm-1": 989, "symmetry": "Ag", "relative_intensity": null, "raman_active": true, "kinetic_energy": "B 96%", "motion": "stretches B–S"}, {"frequency_cm-1": 990, "symmetry": "Ag", "relative_intensity": null, "raman_active": true, "kinetic_energy": "B 96%", "motion": "stretches B–S"}, {"frequency_cm-1": 1009, "symmetry": "Au", "relative_intensity": 10, "raman_active": false, "kinetic_energy": "B 97%", "motion": "stretches B–S"}, {"frequency_cm-1": 1009, "symmetry": "Ag", "relative_intensity": null, "raman_active": true, "kinetic_energy": "B 95%", "motion": "stretches B–S"}, {"frequency_cm-1": 1014, "symmetry": "Au", "relative_intensity": 9, "raman_active": false, "kinetic_energy": "B 96%", "motion": "stretches B–S"}, {"frequency_cm-1": 1017, "symmetry": "Au", "relative_intensity": 10, "raman_active": false, "kinetic_energy": "B 96%", "motion": "stretches B–S"}]}, "ground_state": {"method": "r²SCAN", "program": "dft", "energy_above_hull_meV_per_atom": 0, "magnetic_order": "none"}, "notes_on_the_results": {"notes": ["The second strongest line, at 932 cm⁻¹, is 87% as strong as the strongest, so a small error could make them change places.", "The Born charges, as means over directions and each element's atoms, are 1.27 for Rb, 0.52 for B and −1.09 for S. A line's dipole needn't follow from the mean Born charges, since their principal values run from 0.92 to 1.60 for Rb, from −0.34 to 2.82 for B and from −2.69 to −0.34 for S."]}, "run_times": {"this_property": ["r²SCAN DFPT Γ-point phonons, permittivity and Born charges with their ground state (44 atoms, 18 k-points, further k-points of its own for the field's response): 5.5 min on 16 vCPUs (Intel Xeon)."]}}